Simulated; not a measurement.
{"molecule": "Ta(NtBu)F2", "what": "How (tert-butylimido)difluorotantalum ionises, takes up an electron and breaks into ions, in the gas", "formula": "C4H9F2NTa", "ligands": {"NtBu": "tert-butylimido"}, "about": "Each species is calculated as one molecule in vacuum, in its lowest form found. Molecules are chosen to fill series, and some have never been made.", "series": ["The ions of M(NtBu)F2, in the gas", "The ions of Ta(NtBu)X2, in the gas", "The ions of Ta(NtBu)Fₙ, in the gas", "Ions by the loss of NtBu from M(NtBu)F2, in the gas", "Ions by the loss of NtBu from Ta(NtBu)X2, in the gas", "Ions by the loss of NtBu from Ta(NtBu)Fₙ, in the gas", "Ions by the loss of F from M(NtBu)F2, in the gas", "Ions by the loss of X from Ta(NtBu)X2, in the gas", "Ions by the loss of F from Ta(NtBu)Fₙ, in the gas"], "method": {"program": "PySCF 2.15.1, with density fitting. Our own code converges most of its orbitals, by direct minimisation, moves the atoms, and does some of its sums in a faster order.", "structures": "Relaxed in ωB97X-D3(BJ) and def2-TZVP (def2-SVP on C and H past 12 atoms), with core potentials beyond Kr, and with diffuse s and p functions for an anion. Differences of its forces gave the harmonic vibrations. Hirshfeld's charges and spins rest on spherical, spin-restricted Hartree–Fock atoms in their ground configurations, with fractional fillings.", "search": "A neutral's shapes, conformers and spins were searched with the learned potential OrbMol-v2, and then with DFT. Each ion was relaxed in its likely spins, first in def2-SVP, from the neutral's structure, from forms that the potential proposed and, with up to 8 atoms, from stretched and bent ones. It's the lowest form that any start reached, even if its bonds changed. Other isomers weren't searched for, and may lie lower.", "energies": "Differences of single points on those structures, with all electrons and scalar relativity (X2C), in x2c-TZVPPall with diffuse s, p and d functions (on H, x2c-TZVPall with a diffuse s). Each electronic state is the lowest found in ωB97X-D3(BJ), and the other methods start from it. Open shells are unrestricted, and so is a singlet where that was found to lower it. The main method is ωB97M-V, whose VV10 term is added after convergence, and B2GP-PLYP is a double hybrid. Each species has the spin that is lowest in ωB97M-V, unless all three other functionals put another lower. PBE0, and r²SCAN more so, tend to spread a hole or an extra electron too widely, which makes such ions too stable. An anion counts only if it holds its electron, in ωB97M-V and at its own structure, since the energy of one that doesn't depends on the basis.", "shared_terms": "Every method's value includes the same spin–orbit shift, from two-component X2C with Boettger's screening, in a split-valence basis, with 30% exact and 70% non-collinear Slater exchange, whose spin part is scaled where a transition metal's spin would otherwise change. In tests that scaling itself lowered a state by up to 0.14 eV (2% of an ionisation energy), and which states had it isn't recorded. The shift can also miss much of a degenerate level's lowering, which matters most in small radicals of heavy metals. Adiabatic values and thresholds are for 0 K, with the same unscaled zero-point energies. Vertical ones have none. An affinity is positive where the anion lies below the neutral.", "neutrals_whose_search_was_refined_in_PBE0-D3(BJ)_in_dft": ["Ta(NtBu)F2", "TaF2"]}, "checks_against_measurements": ["On 24 measured vertical ionisation energies of transition metals' compounds (d⁰ and d¹⁰ halides and oxides, metallocenes and two carbonyls), ωB97M-V is off by a mean of 0.22 eV (2.3%), which passes the limit of 5% that was set beforehand, as do its trends. It had no case like this one, so this counts as unchecked.", "On 23 measured adiabatic ionisation energies of transition metals' compounds (small oxides, carbonyls, Cp compounds and three monofluorides), ωB97M-V is off by a mean of 0.22 eV (2.9%), which passes the limit of 5% that was set beforehand, as do its trends. It had no case like this one, so this counts as unchecked.", "On 36 measured adiabatic electron affinities of transition metals' compounds (mostly oxides and carbonyls, with only two halides), ωB97M-V is off by a mean of 0.20 eV (9.8%), which passes the limit of 12% that was set beforehand, as do its trends. It had no case like this one, so this counts as unchecked.", "On 14 measured vertical detachment energies (two thirds of them of metal halides' closed-shell anions), ωB97M-V is off by a mean of 0.13 eV (2.7%), but that is too few to judge. It gave no value for 1 more. Its mean signed error is -2.0%, and its largest is 0.22 eV. Its differences between related molecules are 17% off, and 5 of the 5 that are clearly not zero have the right sign. The other methods' mean errors are PBE0-D3(BJ) 11.1% on 14, r²SCAN-D4 15.0% on 14, B2GP-PLYP-D3(BJ) 5.4% on 14, CCSD(T) 1.2% on 14.", "On 16 measured thresholds of dissociative ionisation (of halomethanes, three hydrides and three carbonyls), ωB97M-V is off by a mean of 0.25 eV (2.1%), which passes the limit of 3% that was set beforehand, as do its trends. It had no case like this one, so this counts as unchecked.", "Vertical affinities and the other thresholds have no check of their own."], "check_of_the_search": "120 of these molecules, of up to 25 atoms, were drawn at random and calculated again from other starts, with twice the search. Of 63 main-group ones, 59 kept their ionisation energies and adiabatic affinity within 0.05 eV (about 0.5% of an ionisation energy), and in 1 a value changed by over 0.2 eV or only one search found the ion. Of 57 with a transition metal, 54 kept their ionisation energies and adiabatic affinity within 0.05 eV (about 0.5% of an ionisation energy), and in none a value changed by over 0.2 eV or only one search found the ion.", "check_in_a_second_code": "Psi4 1.11 repeated ωB97M-V's single points for 56 small molecules drawn at random, from its own first guess and with no search for the electronic state. Of 99 adiabatic ionisation energies and affinities, 88 agree within 0.02 eV (about 0.2% of an ionisation energy, or 1% of an affinity), and 9 differ by over 0.1 eV. In 8 of those Psi4's total energies are the higher, as they would be if it stopped in a higher state. The median difference is 0.3 meV. ", "doubts": ["Some of these results are doubtful; see the notes after them."], "ionisation": {"vertical_ionisation_energy": {"eV": {"ωB97M-V": 8.35, "PBE0-D3(BJ)": 8.38, "r²SCAN-D4": 8.41, "B2GP-PLYP-D3(BJ)": 8.28}, "agreement": "They agree on its sign, and span 0.13 eV (2% of ωB97M-V's).", "of_which_eV": {"spin–orbit": 0.0}}, "adiabatic_ionisation_energy": {"eV": {"ωB97M-V": 7.89, "PBE0-D3(BJ)": 7.82, "r²SCAN-D4": 7.79, "B2GP-PLYP-D3(BJ)": 7.75}, "agreement": "They agree on its sign, and span 0.14 eV (2% of ωB97M-V's).", "of_which_eV": {"zero-point": 0.03, "spin–orbit": -0.03}}, "the_ion's_relaxation_from_the_neutral's_structure_in_ωB97M-V_eV": -0.47, "the_orbital_that_is_emptied_in_ωB97M-V": {"percent_on": {"Ta 5d": 61, "Ta 6s": 35}, "rms_radius_Å": 1.5, "without_that_electron_it_is_a": "singlet"}}, "attachment": {"vertical_electron_affinity": {"eV": {"ωB97M-V": 1.41, "PBE0-D3(BJ)": 1.27, "r²SCAN-D4": 1.2, "B2GP-PLYP-D3(BJ)": 1.36}, "agreement": "They agree on its sign, and span 0.21 eV (15% of ωB97M-V's).", "of_which_eV": {"spin–orbit": 0.01}}, "adiabatic_electron_affinity": {"eV": {"ωB97M-V": 1.46, "PBE0-D3(BJ)": 1.3, "r²SCAN-D4": 1.24, "B2GP-PLYP-D3(BJ)": 1.41}, "agreement": "They agree on its sign, and span 0.22 eV (15% of ωB97M-V's).", "of_which_eV": {"zero-point": 0.04, "spin–orbit": 0.01}}, "anion's_vertical_detachment_energy": {"eV": {"ωB97M-V": 1.53, "PBE0-D3(BJ)": 1.38, "r²SCAN-D4": 1.31, "B2GP-PLYP-D3(BJ)": 1.47}, "agreement": "They agree on its sign, and span 0.22 eV (14% of ωB97M-V's).", "of_which_eV": {"spin–orbit": 0.01}}, "the_ion's_relaxation_from_the_neutral's_structure_in_ωB97M-V_eV": -0.03, "the_extra_electron's_orbital_in_the_relaxed_anion_in_ωB97M-V": {"percent_on": {"Ta 5d": 52, "Ta 6s": 46}, "rms_radius_Å": 1.9, "without_that_electron_it_is_a": "doublet"}}, "breaking": {"a_threshold_is": "The least energy that an electron has to bring, for two parts at rest in their lowest forms. An ion can appear later than that, since no barrier or rate of breaking is calculated, and attachment happens only at the molecule's resonances, which aren't calculated either. A negative threshold means that the step gives out energy. To break a bond into neutrals or an ion pair, an electron usually has to excite the molecule first, which can take several eV more than the energy given. Only the breaks that are listed were calculated, and another, such as one within a ligand or the loss of H2 or HX, may need less.", "breaks": [{"parts": [{"species": "TaF2", "name": "tantalum difluoride", "spins": {"TaF2": "quartet", "TaF2⁺": "triplet", "TaF2⁻": "triplet"}, "in_ωB97M-V_eV": {"adiabatic ionisation energy": 7.99, "adiabatic electron affinity": 1.52}}, {"species": "NtBu", "name": "tert-butylnitrene", "spins": {"NtBu": "triplet", "NtBu⁺": "doublet", "NtBu⁻": "doublet"}, "in_ωB97M-V_eV": {"adiabatic ionisation energy, to NtBu⁺ (rearranged)": 6.0, "adiabatic electron affinity": 0.28}, "notes": ["NtBu⁺ has 1 stretched or broken C–C bond (2.60 Å) and 1 new C–N contact at a bonding distance (1.42 Å)."]}], "thresholds": [{"bond dissociation energy at 0 K": "Ta(NtBu)F2 → TaF2 + NtBu", "eV": {"ωB97M-V": 5.94, "PBE0-D3(BJ)": 5.82, "r²SCAN-D4": 5.88, "B2GP-PLYP-D3(BJ)": 6.25}, "agreement": "They agree on its sign, and span 0.43 eV (7% of ωB97M-V's).", "of_which_eV": {"zero-point": -0.12, "spin–orbit": 0.05}}, {"dissociative ionisation": "e⁻ + Ta(NtBu)F2 → TaF2⁺ + NtBu + 2 e⁻", "eV": {"ωB97M-V": 13.93, "PBE0-D3(BJ)": 13.92, "r²SCAN-D4": 13.9, "B2GP-PLYP-D3(BJ)": 14.29}, "agreement": "They agree on its sign, and span 0.39 eV (3% of ωB97M-V's).", "of_which_eV": {"zero-point": -0.1, "spin–orbit": -0.09}, "dissociation_energy_of_Ta(NtBu)F2⁺_into_these_in_ωB97M-V_eV": 6.04}, {"dissociative ionisation": "e⁻ + Ta(NtBu)F2 → TaF2 + NtBu⁺ (rearranged) + 2 e⁻", "eV": {"ωB97M-V": 11.94, "PBE0-D3(BJ)": 11.74, "r²SCAN-D4": 11.78, "B2GP-PLYP-D3(BJ)": 12.26}, "agreement": "They agree on its sign, and span 0.52 eV (4% of ωB97M-V's).", "of_which_eV": {"zero-point": -0.12, "spin–orbit": 0.05}, "dissociation_energy_of_Ta(NtBu)F2⁺_into_these_in_ωB97M-V_eV": 4.05}, {"dissociative attachment": "e⁻ + Ta(NtBu)F2 → TaF2⁻ + NtBu", "eV": {"ωB97M-V": 4.42, "PBE0-D3(BJ)": 4.61, "r²SCAN-D4": 4.8, "B2GP-PLYP-D3(BJ)": 4.87}, "agreement": "They agree on its sign, and span 0.45 eV (10% of ωB97M-V's).", "of_which_eV": {"zero-point": -0.12, "spin–orbit": 0.02}, "dissociation_energy_of_Ta(NtBu)F2⁻_into_these_in_ωB97M-V_eV": 5.88}, {"dissociative attachment": "e⁻ + Ta(NtBu)F2 → TaF2 + NtBu⁻", "eV": {"ωB97M-V": 5.66, "PBE0-D3(BJ)": 5.62, "r²SCAN-D4": 5.59, "B2GP-PLYP-D3(BJ)": 6.01}, "agreement": "They agree on its sign, and span 0.42 eV (7% of ωB97M-V's).", "of_which_eV": {"zero-point": -0.2, "spin–orbit": 0.05}, "dissociation_energy_of_Ta(NtBu)F2⁻_into_these_in_ωB97M-V_eV": 7.12}, {"ion pair": "e⁻ + Ta(NtBu)F2 → TaF2⁻ + NtBu⁺ (rearranged) + e⁻", "eV": {"ωB97M-V": 10.42, "PBE0-D3(BJ)": 10.53, "r²SCAN-D4": 10.71, "B2GP-PLYP-D3(BJ)": 10.87}, "agreement": "They agree on its sign, and span 0.45 eV (4% of ωB97M-V's).", "of_which_eV": {"zero-point": -0.12, "spin–orbit": 0.02}}]}, {"parts": [{"species": "Ta(NtBu)F", "name": "(tert-butylimido)fluorotantalum", "spins": {"Ta(NtBu)F": "singlet", "Ta(NtBu)F⁺": "doublet", "Ta(NtBu)F⁻": "doublet"}, "in_ωB97M-V_eV": {"adiabatic ionisation energy": 7.19, "adiabatic electron affinity": 1.35}}, {"species": "F", "name": "fluorine atom", "spins": {"F": "doublet", "F⁺": "triplet", "F⁻": "singlet"}, "in_ωB97M-V_eV": {"adiabatic ionisation energy": 17.43, "adiabatic electron affinity": 3.34}}], "thresholds": [{"bond dissociation energy at 0 K": "Ta(NtBu)F2 → Ta(NtBu)F + F", "eV": {"ωB97M-V": 6.57, "PBE0-D3(BJ)": 6.54, "r²SCAN-D4": 6.75, "B2GP-PLYP-D3(BJ)": 6.63}, "agreement": "They agree on its sign, and span 0.21 eV (3% of ωB97M-V's).", "of_which_eV": {"zero-point": -0.05, "spin–orbit": -0.07}}, {"dissociative ionisation": "e⁻ + Ta(NtBu)F2 → Ta(NtBu)F⁺ + F + 2 e⁻", "eV": {"ωB97M-V": 13.76, "PBE0-D3(BJ)": 13.54, "r²SCAN-D4": 13.7, "B2GP-PLYP-D3(BJ)": 13.58}, "agreement": "They agree on its sign, and span 0.22 eV (2% of ωB97M-V's).", "of_which_eV": {"zero-point": -0.04, "spin–orbit": -0.01}, "dissociation_energy_of_Ta(NtBu)F2⁺_into_these_in_ωB97M-V_eV": 5.87}, {"dissociative ionisation": "e⁻ + Ta(NtBu)F2 → Ta(NtBu)F + F⁺ + 2 e⁻", "eV": {"ωB97M-V": 24.0, "PBE0-D3(BJ)": 23.98, "r²SCAN-D4": 24.28, "B2GP-PLYP-D3(BJ)": 24.0}, "agreement": "They agree on its sign, and span 0.30 eV (1% of ωB97M-V's).", "of_which_eV": {"zero-point": -0.05, "spin–orbit": -0.06}, "dissociation_energy_of_Ta(NtBu)F2⁺_into_these_in_ωB97M-V_eV": 16.11}, {"dissociative attachment": "e⁻ + Ta(NtBu)F2 → Ta(NtBu)F⁻ + F", "eV": {"ωB97M-V": 5.22, "PBE0-D3(BJ)": 5.34, "r²SCAN-D4": 5.56, "B2GP-PLYP-D3(BJ)": 5.33}, "agreement": "They agree on its sign, and span 0.34 eV (7% of ωB97M-V's).", "of_which_eV": {"zero-point": -0.09, "spin–orbit": -0.18}, "dissociation_energy_of_Ta(NtBu)F2⁻_into_these_in_ωB97M-V_eV": 6.68}, {"dissociative attachment": "e⁻ + Ta(NtBu)F2 → Ta(NtBu)F + F⁻", "eV": {"ωB97M-V": 3.23, "PBE0-D3(BJ)": 3.32, "r²SCAN-D4": 3.46, "B2GP-PLYP-D3(BJ)": 3.27}, "agreement": "They agree on its sign, and span 0.23 eV (7% of ωB97M-V's).", "of_which_eV": {"zero-point": -0.05, "spin–orbit": -0.06}, "dissociation_energy_of_Ta(NtBu)F2⁻_into_these_in_ωB97M-V_eV": 4.7}, {"ion pair": "e⁻ + Ta(NtBu)F2 → Ta(NtBu)F⁺ + F⁻ + e⁻", "eV": {"ωB97M-V": 10.42, "PBE0-D3(BJ)": 10.32, "r²SCAN-D4": 10.41, "B2GP-PLYP-D3(BJ)": 10.22}, "agreement": "They agree on its sign, and span 0.20 eV (2% of ωB97M-V's).", "of_which_eV": {"zero-point": -0.04, "spin–orbit": -0.01}}]}], "notes": ["In ωB97M-V the lowest dissociative ionisation here is e⁻ + Ta(NtBu)F2 → TaF2 + NtBu⁺ (rearranged) + 2 e⁻, at 11.94 eV. It's the lowest in the other methods too.", "Of the thresholds given, the lowest whose ion keeps its own bonds is e⁻ + Ta(NtBu)F2 → Ta(NtBu)F⁺ + F + 2 e⁻, at 13.76 eV.", "In ωB97M-V the lowest dissociative attachment here is e⁻ + Ta(NtBu)F2 → Ta(NtBu)F + F⁻, at 3.23 eV. It's the lowest in the other methods too."]}, "structures": [{"species": "Ta(NtBu)F2", "spin": "doublet", "⟨S²⟩_in_ωB97M-V": 0.75, "in_ωB97X-D3(BJ)": {"parts": [{"part": "Ta", "count": 1, "Hirshfeld_charge_e": 0.75, "Hirshfeld_spin": 0.99}, {"part": "NtBu", "count": 1, "distances_Å": {"Ta–N": 1.754}, "Hirshfeld_charge_e": -0.24, "Hirshfeld_spin": -0.01}, {"part": "F", "count": 2, "distances_Å": {"Ta–F": 1.9}, "Hirshfeld_charge_e": -0.25, "Hirshfeld_spin": 0.01}], "angles_degrees": {"F–Ta–F": [130], "F–Ta–N": [115]}, "zero_point_energy_eV": 3.561, "atoms_Å": "Ta 0.000 0.000 0.000; C 0.523 3.891 -0.458; C -0.716 3.029 -0.740; C -1.898 3.497 0.120; C -1.079 3.093 -2.230; N -0.396 1.660 -0.404; H 0.323 4.946 -0.703; H 0.802 3.827 0.605; H 1.377 3.547 -1.062; H -2.780 2.863 -0.063; H -2.164 4.541 -0.115; H -1.644 3.433 1.189; H -0.236 2.745 -2.846; H -1.950 2.453 -2.441; H -1.327 4.126 -2.526; F -0.796 -0.646 1.600; F 1.179 -0.857 -1.218"}}, {"species": "Ta(NtBu)F2⁺", "spin": "singlet", "spins_relaxed": ["singlet", "triplet"], "starts_relaxed": {"by the learned potential": 30, "by DFT": 4}, "in_ωB97X-D3(BJ)": {"parts": [{"part": "Ta", "count": 1, "Hirshfeld_charge_e": 1.26}, {"part": "NtBu", "count": 1, "distances_Å": {"Ta–N": 1.716}, "Hirshfeld_charge_e": 0.06}, {"part": "F", "count": 2, "distances_Å": {"Ta–F": 1.844}, "Hirshfeld_charge_e": -0.16}], "angles_degrees": {"F–Ta–F": [110], "F–Ta–N": [105, 106]}, "zero_point_energy_eV": 3.593, "atoms_Å": "Ta 0.000 0.000 0.000; C 0.279 3.933 -0.652; C -0.869 2.933 -0.833; C -2.082 3.303 0.026; C -1.248 2.777 -2.310; N -0.374 1.632 -0.374; H -0.054 4.927 -0.984; H 0.576 4.010 0.405; H 1.154 3.646 -1.255; H -2.883 2.556 -0.078; H -2.478 4.277 -0.300; H -1.806 3.385 1.088; H -0.379 2.469 -2.912; H -2.052 2.035 -2.436; H -1.610 3.741 -2.696; F -1.533 -0.697 0.751; F 0.329 -0.810 -1.623"}}, {"species": "Ta(NtBu)F2⁻", "spin": "singlet", "spins_relaxed": ["singlet", "triplet"], "starts_relaxed": {"by the learned potential": 52, "by DFT": 4}, "in_ωB97X-D3(BJ)": {"parts": [{"part": "Ta", "count": 1, "Hirshfeld_charge_e": 0.15}, {"part": "NtBu", "count": 1, "distances_Å": {"Ta–N": 1.785}, "Hirshfeld_charge_e": -0.53}, {"part": "F", "count": 2, "distances_Å": {"Ta–F": 1.924}, "Hirshfeld_charge_e": -0.31}], "angles_degrees": {"F–Ta–F": [126], "F–Ta–N": [117]}, "zero_point_energy_eV": 3.526, "atoms_Å": "Ta 0.000 0.000 0.000; C 3.033 -0.152 2.606; C 1.740 -0.984 2.516; C 2.100 -2.472 2.352; C 0.924 -0.798 3.809; N 0.974 -0.550 1.391; H 3.654 -0.456 3.469; H 2.781 0.916 2.704; H 3.620 -0.274 1.682; H 1.179 -3.069 2.265; H 2.681 -2.615 1.427; H 2.692 -2.847 3.208; H 0.653 0.264 3.928; H 1.488 -1.125 4.702; H -0.010 -1.378 3.745; F -1.673 0.866 0.392; F 0.715 -0.318 -1.759"}}], "notes_on_the_results": {"doubts": ["The methods disagree on the spin of TaF2: the doublet is lower in ωB97M-V, by up to 0.05 eV. The relaxed TaF2 is taken as the quartet in every method.", "The methods disagree on the spin of TaF2⁻: the singlet is lower in r²SCAN-D4, by up to 0.10 eV. The relaxed TaF2⁻ is taken as the triplet in every method.", "In ωB97M-V, Ta(NtBu)F is a mixture of spins (⟨S²⟩ is 0.31, against 0.00 for a pure singlet), and no energy is corrected for that."]}, "run_times": ["ωB97X-D3(BJ) relaxations of a neutral species, with its vibrations, and its single points in four functionals and with spin–orbit coupling, and its ions at that structure, its Hartree–Fock orbitals and its dipole in small fields, in PySCF, 2 runs (16 to 17 atoms): 2,127 to 2,586 s each on 8 vCPUs (AMD EPYC).", "search over the ions' shapes, conformers and spins, with the learned potential OrbMol-v2, 4 runs (3 to 17 atoms): 21 to 147 s each on 4 vCPUs (AMD EPYC).", "ωB97X-D3(BJ) relaxations of a cation, with its vibrations, and its single points in four functionals and with spin–orbit coupling, in PySCF, 2 runs (16 to 17 atoms): 968 to 1,278 s each on 8 vCPUs (AMD EPYC).", "ωB97X-D3(BJ) relaxations of an anion, with its vibrations, and its single points in four functionals and with spin–orbit coupling, in PySCF, 2 runs (16 to 17 atoms): 1,827 to 2,100 s each on 8 vCPUs (AMD EPYC).", "ωB97X-D3(BJ) relaxations of a neutral species, with its vibrations, and its single points in four functionals and with spin–orbit coupling, and its ions at that structure, its Hartree–Fock orbitals and its dipole in small fields, in PySCF, 3 runs (1 to 14 atoms): 14 to 732 s each on 4 vCPUs (AMD EPYC).", "ωB97X-D3(BJ) relaxations of a cation, with its vibrations, and its single points in four functionals and with spin–orbit coupling, in PySCF, 3 runs (1 to 14 atoms): 10 to 588 s each on 4 vCPUs (AMD EPYC).", "ωB97X-D3(BJ) relaxations of an anion, with its vibrations, and its single points in four functionals and with spin–orbit coupling, in PySCF, 3 runs (1 to 14 atoms): 13 to 656 s each on 4 vCPUs (AMD EPYC).", "search over shapes, conformers and spins, with the learned potential OrbMol-v2, 2 runs (14 to 16 atoms): 24 to 78 s each on 4 vCPUs (AMD EPYC)."]}